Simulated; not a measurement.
{"formula": "Sr3C3Te", "space_group": "P-6m2", "property": "electronic permittivity and Born charges", "method": {"name": "HSE06 perturbation theory, with the ions held, on the structure from r²SCAN", "program": "dft", "known_error": "In our tests of HSE06 on 19 crystals without moments, the electronic permittivity was typically 2% from the measured one, and at worst 35% too low."}, "notes": ["The indices and the reflectance, at normal incidence, hold well below the gap and above the vibrations, and the polarisability is by Clausius and Mossotti's relation. A single permittivity is a mean over directions, and the single index and the reflectance follow from the mean electronic permittivity. The principal indices are listed lowest first, and the birefringence is their spread.", "Tensors have x along a and y in the plane of a and b, and a Born tensor is that of the atom at its site's listed position, with a row for each direction of the field. An element's sites are numbered in the structure's order.", "The structure's stability wasn't tested in HSE06.", "The values leave out spin–orbit coupling.", "The remaining notes are on the crystal's structure and ground state.", "The gap in r²SCAN is typically 20 to 30% too narrow, by our tests.", "With spin–orbit coupling a gap in r²SCAN is usually too narrow, so it needn't be nearer the real one than the gap without."], "caution": "Some of these results are doubtful; see the notes after them.", "values": {"electronic_permittivity": 5.27, "refractive_index": 2.3, "principal_refractive_indices": [2.161, 2.161, 2.545], "birefringence": 0.384, "reflectance_below_the_gap": 0.155, "electronic_polarisability_Å3_per_formula_unit": 23.8, "electronic_permittivity_tensor": [[4.67, 0, 0], [0, 4.67, 0], [0, 0, 6.48]], "born_charges_e": [{"site": "Sr1", "mean": 1.82, "tensor": [[2.19, 0, 0], [0, 2.19, 0], [0, 0, 1.08]]}, {"site": "Sr2", "mean": 2.54, "tensor": [[2.31, 0, 0], [0, 2.31, 0], [0, 0, 3.0]]}, {"site": "C1", "mean": 0.71, "tensor": [[-1.18, 0, 0], [0, -1.18, 0], [0, 0, 4.49]]}, {"site": "C2", "mean": -2.59, "tensor": [[-1.75, 0, 0], [0, -1.75, 0], [0, 0, -4.26]]}, {"site": "Te", "mean": -2.44, "tensor": [[-2.13, 0, 0], [0, -2.13, 0], [0, 0, -3.06]]}]}, "structure": {"cell": {"a": 4.425, "c": 10.023}, "sites": [["Sr", "1a", 0, 0, 0], ["Sr", "2h", "1/3", "2/3", 0.2923], ["C", "1e", "2/3", "1/3", 0], ["C", "2i", "2/3", "1/3", 0.1332], ["Te", "1b", 0, 0, 0.5]], "relaxed_in": "r²SCAN", "starting_structure": "a calculated one from the Open Quantum Materials Database"}, "ground_state": {"method": "r²SCAN", "program": "dft", "energy_above_hull_meV_per_atom": 87, "magnetic_order": "none"}, "notes_on_the_results": {"notes": ["Where the gap without exact exchange is narrow or closed, as it is here, HSE06's electronic permittivity can be far off."]}, "run_times": {"this_property": ["HSE06 single point (7 atoms, 32 k-points): 12 s on 16 vCPUs (Intel Xeon).", "HSE06 DFPT permittivity and Born charges with their ground state (7 atoms, 32 k-points, 256-point k-mesh for the field's response in a reduced basis, 400-point k-mesh for the sum of the electric susceptibility, 18-point k-mesh for the exact exchange in that response): 10 min on 16 vCPUs (Intel Xeon).", "Together these used 2.8 vCPU-hours."]}}